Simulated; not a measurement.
{"material": "BaGe on GaAs(110)", "family": "metallic compounds on III–V and II–VI semiconductors", "design": {"semiconductor": "GaAs", "face": "(110)", "contact": "BaGe"}, "name": "BaGe on GaAs(110)", "semiconductor": "GaAs", "semiconductor_face": "(110)", "contact": "BaGe", "contact_structure": "relaxed from COD 2311050", "contact_space_group": "Cmcm", "spin": "none, so any magnetic order is left out", "terminating_element": null, "segregated_element": null, "method": "Periodic cells of alternating semiconductor and contact, each with two interfaces and its own orientation of the contact, which takes the strain. The learned potential PET-MAD chose each cell's endings and arrangement. Our DFT code then relaxed all but the semiconductor's middle in r²SCAN (PAW, 480 eV). A barrier joins r²SCAN's Fermi level to the bulk's HSE06 band edges through the electrostatic potential in that middle, with spin–orbit coupling in the valence edge. It and the interface energy are means of the cell's two interfaces. The interface energy is against the bulk semiconductor and the strained contact, whose strain energy is the learned potential's, at the chemical potentials given, which are in the middle of any range that is left free, and against the pure element for any added atoms. That with no reservoir has each cell at the potentials that favour it least, of those that the two crystals allow. A relaxation has settled once its forces are under 0.12 eV/Å and the next step promises under 0.03 eV, or once they are under 0.35 eV/Å and two steps have gained under 0.03 eV.", "check_against_measurements": {"summary": "This method failed its comparison with measurements on such contacts. Against 47 published barriers of cleanly laid contacts on III–V crystals, nearly all pure metals and two on an antimony-covered face, it was 0.30 eV off (root mean square), and 0.19 eV too low on average. The difference between two contacts on one crystal was 0.22 eV off, which is worse than the 0.17 eV of predicting none, though the difference between two semiconductors under one metal did beat that. These compounds, the ordered alloys and interface energies are unchecked. So these values are this method's, and aren't known to be a real contact's.", "properties": {}}, "notes": ["arsenic's chemical potential is against its layers as r²SCAN relaxed them, which lie much further apart than in grey arsenic", "every interface is clean and at 0 K; the search lets the outer 3 to 4 Å of each crystal mix, which for a reactive metal can take up most or all of the contact, as that may be only 11 Å thick", "the search is short and can miss the lowest arrangement, and the barriers have no image lowering or band bending", "the k-mesh is shifted to leave out the zone's centre, so states at a band's very edge aren't sampled; a negative barrier means that the Fermi level lies in the band, and its size is rough", "VASP supplied the band edges' small steps from the k-mesh to the true extrema, and the spin–orbit shift"], "caution": "Some of these results are doubtful; see the notes after them.", "electron_barrier_eV": 0.64, "hole_barrier_eV": 0.58, "hse06_band_gap_eV": 1.23, "interface_energy_J_per_m2": -0.44, "interface_energy_with_no_reservoir_J_per_m2": 0.2, "values_are": "means over the cells", "cells_without_a_result": 0, "barrier_standard_error_eV": 0.11, "barrier_standard_error_is": "from the difference between a cell's two interfaces", "chemical_potentials_against_the_elements_eV": {"Ga": -0.45, "As": -0.45, "Ba": -0.72, "Ge": -0.72}, "cells": [{"contact_face": "(111)", "contact_strains_percent": [6.9, 2.0], "area_angstrom2": 45.5, "formula": "As26Ba13Ga24Ge7", "electron_barrier_eV": 0.8, "hole_barrier_eV": 0.42, "interface_energy_J_per_m2": -0.61, "rough_electron_barriers_at_the_semiconductors_upper_and_lower_faces_from_the_field_in_its_middle_eV": [0.97, 0.63], "depth_of_the_deepest_atom_whose_bonding_differs_from_the_bulks_angstrom": 3.9, "k_mesh": [4, 4, 1], "largest_force_eV_per_angstrom": 0.245, "relaxation_settled": true, "thickest_mixed_layer_angstrom": 4.3, "contact_atoms": 20, "contact_atoms_over_3.6_angstrom_from_the_semiconductors": 7, "structure_from_the_learned_potential": {"lattice_angstrom": [[4.01, 5.671, 0.0], [-4.01, 5.671, 0.0], [-2.846, 0.879, 42.318]], "species": ["Ge", "Ge", "As", "Ba", "As", "Ba", "Ba", "As", "Ba", "As", "Ga", "Ga", "Ga", "Ga", "As", "As", "Ga", "As", "Ga", "As", "Ga", "As", "Ga", "As", "Ga", "As", "Ga", "As", "Ga", "As", "Ga", "As", "Ga", "As", "Ga", "As", "Ga", "As", "Ga", "As", "Ga", "As", "Ga", "As", "As", "As", "Ga", "Ga", "Ga", "Ga", "As", "As", "Ga", "Ba", "Ba", "Ba", "Ga", "As", "As", "Ba", "Ba", "Ge", "Ge", "Ge", "Ba", "Ba", "Ge", "Ge", "Ba", "Ba"], "cartesian_positions_angstrom": [[0.822, 1.25, -18.449], [1.005, 9.054, -15.832], [-1.44, 9.248, -15.274], [-0.014, 0.946, -15.252], [-1.52, 4.437, -14.22], [0.105, 7.065, -13.365], [1.107, 3.685, -12.235], [3.141, 6.674, -12.152], [-2.746, 4.479, -11.04], [-1.335, 7.46, -10.287], [2.582, 6.558, -9.866], [0.304, 5.907, -9.592], [1.951, 8.39, -8.079], [-1.898, 8.527, -8.046], [-0.029, 10.105, -8.105], [-0.043, 4.143, -7.993], [0.0, 0.0, -6.015], [-2.005, 7.088, -6.015], [0.0, 5.671, -6.015], [2.005, 7.088, -6.015], [2.005, 2.835, -4.01], [0.0, 9.924, -4.01], [-2.005, 2.835, -4.01], [0.0, 4.253, -4.01], [-4.01, 5.671, -2.005], [-2.005, 7.088, -2.005], [0.0, 5.671, -2.005], [2.005, 7.088, -2.005], [2.005, 2.835, 0.0], [0.0, 9.924, 0.0], [-2.005, 2.835, 0.0], [0.0, 4.253, 0.0], [0.0, 0.0, 2.005], [-2.005, 7.088, 2.005], [0.0, 5.671, 2.005], [2.005, 7.088, 2.005], [-2.005, 8.506, 4.01], [0.0, 9.924, 4.01], [-2.005, 2.835, 4.01], [0.0, 4.253, 4.01], [0.0, 0.0, 6.015], [-2.005, 7.088, 6.015], [0.0, 5.671, 6.015], [2.005, 7.088, 6.015], [0.054, 4.249, 8.03], [-0.063, 9.954, 8.043], [1.988, 8.612, 7.925], [-2.001, 8.403, 8.104], [0.083, 5.633, 10.067], [-0.094, 11.425, 10.023], [2.007, 7.458, 10.076], [-1.933, 7.072, 10.205], [1.952, 5.485, 11.768], [0.173, 8.829, 12.468], [0.12, 2.436, 12.552], [1.034, 5.586, 15.065], [-2.984, 5.591, 15.194], [-1.646, 7.736, 14.857], [-1.622, 3.491, 15.222], [0.085, 1.954, 17.373], [-0.279, 8.765, 17.631], [0.934, 5.251, 18.309], [-1.531, 4.796, 17.457], [1.111, 3.498, 20.239], [-1.667, 5.713, 20.607], [2.267, 6.96, 20.816], [-0.527, 9.281, 21.257], [-0.365, 7.576, 23.18], [0.776, 4.108, 23.682], [-3.16, 5.362, 24.9]]}, "structure_relaxed_in_r2scan": {"lattice_angstrom": [[4.01, 5.671, 0.0], [-4.01, 5.671, 0.0], [-2.973, 0.982, 42.339]], "species": ["Ge", "Ge", "As", "Ba", "As", "Ba", "Ba", "As", "Ba", "As", "Ga", "Ga", "Ga", "Ga", "As", "As", "Ga", "As", "Ga", "As", "Ga", "As", "Ga", "As", "Ga", "As", "Ga", "As", "Ga", "As", "Ga", "As", "Ga", "As", "Ga", "As", "Ga", "As", "Ga", "As", "Ga", "As", "Ga", "As", "As", "As", "Ga", "Ga", "Ga", "Ga", "As", "As", "Ga", "Ba", "Ba", "Ba", "Ga", "As", "As", "Ba", "Ba", "Ge", "Ge", "Ge", "Ba", "Ba", "Ge", "Ge", "Ba", "Ba"], "cartesian_positions_angstrom": [[0.93, 0.994, -18.408], [1.047, 9.072, -15.834], [-1.374, 9.244, -15.279], [0.071, 0.918, -15.18], [-1.457, 4.389, -14.23], [0.178, 7.051, -13.337], [1.224, 3.726, -12.239], [3.25, 6.745, -12.125], [-2.692, 4.457, -11.005], [-1.264, 7.478, -10.253], [2.532, 6.598, -9.872], [0.286, 5.763, -9.731], [1.914, 8.419, -8.056], [-1.936, 8.524, -8.057], [-0.066, 10.124, -8.125], [-0.069, 4.148, -7.961], [0.0, 0.0, -6.015], [-2.005, 7.088, -6.015], [0.0, 5.671, -6.015], [2.005, 7.088, -6.015], [2.005, 2.835, -4.01], [0.0, 9.924, -4.01], [-2.005, 2.835, -4.01], [0.0, 4.253, -4.01], [-4.01, 5.671, -2.005], [-2.005, 7.088, -2.005], [0.0, 5.671, -2.005], [2.005, 7.088, -2.005], [2.005, 2.835, 0.0], [0.0, 9.924, 0.0], [-2.005, 2.835, 0.0], [0.0, 4.253, 0.0], [0.0, 0.0, 2.005], [-2.005, 7.088, 2.005], [0.0, 5.671, 2.005], [2.005, 7.088, 2.005], [-2.005, 8.506, 4.01], [0.0, 9.924, 4.01], [-2.005, 2.835, 4.01], [0.0, 4.253, 4.01], [0.0, 0.0, 6.015], [-2.005, 7.088, 6.015], [0.0, 5.671, 6.015], [2.005, 7.088, 6.015], [0.053, 4.24, 7.998], [-0.052, 9.952, 8.02], [1.991, 8.602, 7.935], [-1.994, 8.407, 8.102], [0.089, 5.621, 10.043], [-0.085, 11.395, 10.026], [2.061, 7.479, 10.107], [-1.929, 7.062, 10.193], [1.935, 5.488, 11.764], [0.201, 8.796, 12.49], [0.143, 2.303, 12.623], [0.982, 5.566, 15.084], [-2.948, 5.556, 15.217], [-1.597, 7.712, 14.875], [-1.591, 3.447, 15.254], [0.095, 1.94, 17.378], [-0.296, 8.758, 17.608], [0.915, 5.235, 18.324], [-1.539, 4.734, 17.515], [1.083, 3.542, 20.291], [-1.721, 5.739, 20.61], [2.225, 7.015, 20.786], [-0.54, 9.279, 21.28], [-0.35, 7.546, 23.15], [0.756, 4.05, 23.707], [-3.191, 5.271, 24.901]]}}, {"contact_face": "(010)", "contact_strains_percent": [4.1, -0.6], "area_angstrom2": 91.0, "formula": "As52Ba23Ga50Ge16", "electron_barrier_eV": 0.65, "hole_barrier_eV": 0.58, "interface_energy_J_per_m2": -0.35, "rough_electron_barriers_at_the_semiconductors_upper_and_lower_faces_from_the_field_in_its_middle_eV": [0.84, 0.46], "k_mesh": [4, 2, 1], "largest_force_eV_per_angstrom": 0.043, "relaxation_settled": true, "thickest_mixed_layer_angstrom": 1.4, "contact_atoms": 39, "contact_atoms_over_3.6_angstrom_from_the_semiconductors": 24, "structure_from_the_learned_potential": {"lattice_angstrom": [[4.01, 5.671, 0.0], [-12.029, 5.671, 0.0], [-1.222, 2.039, 41.776]], "species": ["Ba", "Ba", "Ba", "Ba", "As", "As", "As", "Ba", "Ba", "Ba", "Ba", "As", "Ga", "Ga", "Ga", "As", "As", "As", "Ga", "Ga", "As", "Ga", "Ga", "Ga", "Ga", "Ga", "As", "Ga", "As", "As", "As", "Ga", "As", "Ga", "As", "Ga", "As", "Ga", "As", "Ga", "As", "Ga", "As", "Ga", "As", "Ga", "As", "Ga", "As", "Ga", "As", "Ga", "As", "Ga", "As", "Ga", "As", "Ga", "As", "Ga", "As", "Ga", "As", "Ga", "As", "Ga", "As", "Ga", "As", "Ga", "As", "Ga", "As", "Ga", "As", "Ga", "As", "Ga", "As", "Ga", "As", "Ga", "As", "Ga", "As", "Ga", "As", "As", "As", "As", "As", "Ga", "Ga", "Ga", "Ga", "Ga", "Ga", "As", "Ga", "Ga", "As", "As", "As", "Ga", "Ga", "As", "As", "As", "Ga", "Ba", "Ba", "Ba", "As", "Ba", "Ba", "Ba", "Ba", "Ge", "Ge", "Ge", "Ge", "Ge", "Ge", "Ge", "Ge", "Ba", "Ba", "Ba", "Ba", "Ba", "Ba", "Ba", "Ba", "Ge", "Ge", "Ge", "Ge", "Ge", "Ge", "Ge", "Ge"], "cartesian_positions_angstrom": [[-5.645, 8.023, -16.632], [0.36, 4.999, -16.536], [-10.639, 6.494, -16.493], [-4.609, 3.593, -16.382], [-0.195, 7.005, -14.023], [-6.23, 9.676, -13.897], [1.046, 2.804, -13.79], [2.878, 5.767, -13.212], [-8.133, 6.901, -12.98], [-1.683, 4.429, -12.779], [-3.56, 8.24, -12.574], [-4.856, 4.698, -12.402], [-4.25, 2.313, -11.836], [1.048, 3.214, -11.447], [-6.3, 9.849, -11.477], [-2.026, 1.506, -10.272], [-6.192, 7.343, -10.199], [-1.81, 6.833, -10.142], [-4.302, 5.7, -10.211], [-8.235, 5.417, -10.137], [-10.038, 7.25, -9.916], [0.295, 5.332, -10.041], [-7.875, 11.256, -10.038], [-1.951, 8.409, -8.105], [-2.029, 2.798, -8.099], [-6.048, 8.492, -8.029], [-4.03, 4.293, -8.14], [-9.996, 8.569, -7.896], [-8.0, 4.192, -8.028], [-8.014, 9.969, -7.975], [0.008, 4.201, -7.936], [-8.019, 5.671, -6.015], [-6.015, 7.088, -6.015], [-4.01, 5.671, -6.015], [-2.005, 7.088, -6.015], [0.0, 0.0, -6.015], [-10.024, 7.088, -6.015], [0.0, 5.671, -6.015], [-2.005, 1.418, -6.015], [-6.015, 8.506, -4.01], [-8.019, 4.253, -4.01], [-6.015, 2.835, -4.01], [-4.01, 4.253, -4.01], [2.005, 2.835, -4.01], [-8.019, 9.924, -4.01], [-2.005, 2.835, -4.01], [0.0, 4.253, -4.01], [-8.019, 5.671, -2.005], [-6.015, 7.088, -2.005], [-4.01, 5.671, -2.005], [-2.005, 7.088, -2.005], [-12.029, 5.671, -2.005], [-10.024, 7.088, -2.005], [0.0, 5.671, -2.005], [-2.005, 1.418, -2.005], [-6.015, 8.506, 0.0], [-8.019, 4.253, 0.0], [-6.015, 2.835, 0.0], [-4.01, 4.253, 0.0], [2.005, 2.835, 0.0], [-8.019, 9.924, 0.0], [-2.005, 2.835, 0.0], [0.0, 4.253, 0.0], [-8.019, 5.671, 2.005], [-6.015, 7.088, 2.005], [-4.01, 5.671, 2.005], [-2.005, 7.088, 2.005], [0.0, 0.0, 2.005], [-10.024, 7.088, 2.005], [0.0, 5.671, 2.005], [-2.005, 1.418, 2.005], [-6.015, 8.506, 4.01], [-8.019, 4.253, 4.01], [-6.015, 2.835, 4.01], [-4.01, 4.253, 4.01], [-10.024, 8.506, 4.01], [-8.019, 9.924, 4.01], [-2.005, 2.835, 4.01], [0.0, 4.253, 4.01], [-8.019, 5.671, 6.015], [-6.015, 7.088, 6.015], [-4.01, 5.671, 6.015], [-2.005, 7.088, 6.015], [0.0, 0.0, 6.015], [-10.024, 7.088, 6.015], [0.0, 5.671, 6.015], [-2.005, 1.418, 6.015], [-8.025, 9.889, 7.94], [0.004, 4.256, 8.03], [-8.024, 4.256, 8.078], [-4.013, 4.288, 8.091], [-10.052, 8.498, 7.991], [-6.009, 8.498, 7.997], [-1.986, 8.514, 7.996], [-2.001, 2.824, 8.084], [-8.074, 11.133, 10.013], [-0.023, 5.686, 10.02], [-10.034, 7.154, 10.038], [-8.098, 5.627, 10.152], [-3.875, 5.726, 10.147], [-1.977, 7.219, 10.0], [-6.11, 7.176, 10.083], [-1.966, 1.444, 10.16], [-6.694, 9.254, 11.517], [-9.575, 9.256, 11.509], [0.217, 4.407, 12.202], [-8.531, 4.419, 12.411], [-3.527, 4.694, 12.405], [-1.813, 2.807, 12.391], [-1.058, 7.381, 12.899], [-11.081, 6.665, 13.043], [-6.133, 6.257, 13.115], [-8.177, 8.886, 13.498], [1.949, 5.415, 15.314], [-2.713, 4.206, 15.503], [-4.061, 8.749, 15.665], [-8.778, 7.178, 16.088], [-5.826, 5.745, 16.647], [-6.876, 10.13, 16.864], [0.172, 2.736, 16.678], [-0.915, 7.179, 16.49], [-5.374, 3.588, 18.112], [-6.317, 7.885, 18.333], [-11.346, 6.507, 18.417], [-0.346, 5.016, 18.077], [-8.303, 5.021, 19.156], [-9.382, 9.352, 19.103], [-2.399, 2.14, 18.923], [-3.329, 6.412, 18.944], [-5.364, 3.581, 21.828], [-6.349, 7.83, 21.877], [-11.336, 6.471, 21.856], [-0.356, 4.995, 21.772], [-8.325, 5.03, 22.704], [-9.358, 9.29, 22.63], [-2.362, 2.182, 22.533], [-3.338, 6.42, 22.597], [-3.86, 8.51, 24.216], [-8.839, 7.204, 24.258], [2.152, 5.779, 24.118], [-2.84, 4.261, 24.127]]}, "structure_relaxed_in_r2scan": {"lattice_angstrom": [[4.01, 5.671, 0.0], [-12.029, 5.671, 0.0], [-1.219, 2.084, 41.759]], "species": ["Ba", "Ba", "Ba", "Ba", "As", "As", "As", "Ba", "Ba", "Ba", "Ba", "As", "Ga", "Ga", "Ga", "As", "As", "As", "Ga", "Ga", "As", "Ga", "Ga", "Ga", "Ga", "Ga", "As", "Ga", "As", "As", "As", "Ga", "As", "Ga", "As", "Ga", "As", "Ga", "As", "Ga", "As", "Ga", "As", "Ga", "As", "Ga", "As", "Ga", "As", "Ga", "As", "Ga", "As", "Ga", "As", "Ga", "As", "Ga", "As", "Ga", "As", "Ga", "As", "Ga", "As", "Ga", "As", "Ga", "As", "Ga", "As", "Ga", "As", "Ga", "As", "Ga", "As", "Ga", "As", "Ga", "As", "Ga", "As", "Ga", "As", "Ga", "As", "As", "As", "As", "As", "Ga", "Ga", "Ga", "Ga", "Ga", "Ga", "As", "Ga", "Ga", "As", "As", "As", "Ga", "Ga", "As", "As", "As", "Ga", "Ba", "Ba", "Ba", "As", "Ba", "Ba", "Ba", "Ba", "Ge", "Ge", "Ge", "Ge", "Ge", "Ge", "Ge", "Ge", "Ba", "Ba", "Ba", "Ba", "Ba", "Ba", "Ba", "Ba", "Ge", "Ge", "Ge", "Ge", "Ge", "Ge", "Ge", "Ge"], "cartesian_positions_angstrom": [[-5.659, 7.993, -16.636], [0.354, 4.98, -16.526], [-10.629, 6.462, -16.503], [-4.596, 3.575, -16.395], [-0.174, 7.011, -13.994], [-6.265, 9.636, -13.862], [1.024, 2.798, -13.782], [2.885, 5.789, -13.238], [-8.172, 6.874, -13.001], [-1.703, 4.421, -12.806], [-3.542, 8.21, -12.63], [-4.899, 4.707, -12.334], [-4.254, 2.332, -11.833], [1.05, 3.243, -11.442], [-6.326, 9.77, -11.45], [-2.035, 1.504, -10.286], [-6.157, 7.368, -10.197], [-1.824, 6.852, -10.136], [-4.266, 5.723, -10.187], [-8.198, 5.423, -10.148], [-10.026, 7.254, -9.944], [0.27, 5.344, -10.032], [-7.872, 11.261, -10.045], [-1.955, 8.416, -8.1], [-2.033, 2.786, -8.107], [-6.042, 8.511, -8.018], [-4.029, 4.292, -8.127], [-9.995, 8.56, -7.912], [-7.996, 4.208, -8.012], [-8.015, 9.972, -7.964], [-0.004, 4.194, -7.923], [-8.019, 5.671, -6.015], [-6.015, 7.088, -6.015], [-4.01, 5.671, -6.015], [-2.005, 7.088, -6.015], [0.0, 0.0, -6.015], [-10.024, 7.088, -6.015], [0.0, 5.671, -6.015], [-2.005, 1.418, -6.015], [-6.015, 8.506, -4.01], [-8.019, 4.253, -4.01], [-6.015, 2.835, -4.01], [-4.01, 4.253, -4.01], [2.005, 2.835, -4.01], [-8.019, 9.924, -4.01], [-2.005, 2.835, -4.01], [0.0, 4.253, -4.01], [-8.019, 5.671, -2.005], [-6.015, 7.088, -2.005], [-4.01, 5.671, -2.005], [-2.005, 7.088, -2.005], [-12.029, 5.671, -2.005], [-10.024, 7.088, -2.005], [0.0, 5.671, -2.005], [-2.005, 1.418, -2.005], [-6.015, 8.506, 0.0], [-8.019, 4.253, 0.0], [-6.015, 2.835, 0.0], [-4.01, 4.253, 0.0], [2.005, 2.835, 0.0], [-8.019, 9.924, 0.0], [-2.005, 2.835, 0.0], [0.0, 4.253, 0.0], [-8.019, 5.671, 2.005], [-6.015, 7.088, 2.005], [-4.01, 5.671, 2.005], [-2.005, 7.088, 2.005], [0.0, 0.0, 2.005], [-10.024, 7.088, 2.005], [0.0, 5.671, 2.005], [-2.005, 1.418, 2.005], [-6.015, 8.506, 4.01], [-8.019, 4.253, 4.01], [-6.015, 2.835, 4.01], [-4.01, 4.253, 4.01], [-10.024, 8.506, 4.01], [-8.019, 9.924, 4.01], [-2.005, 2.835, 4.01], [0.0, 4.253, 4.01], [-8.019, 5.671, 6.015], [-6.015, 7.088, 6.015], [-4.01, 5.671, 6.015], [-2.005, 7.088, 6.015], [0.0, 0.0, 6.015], [-10.024, 7.088, 6.015], [0.0, 5.671, 6.015], [-2.005, 1.418, 6.015], [-8.025, 9.895, 7.933], [-0.002, 4.258, 8.021], [-8.021, 4.263, 8.069], [-4.016, 4.291, 8.077], [-10.051, 8.511, 7.977], [-6.01, 8.502, 7.993], [-1.987, 8.519, 7.996], [-2.004, 2.823, 8.073], [-8.065, 11.141, 10.019], [-0.015, 5.694, 10.012], [-10.026, 7.154, 10.024], [-8.09, 5.633, 10.153], [-3.858, 5.704, 10.151], [-1.974, 7.212, 9.993], [-6.094, 7.173, 10.075], [-1.964, 1.445, 10.128], [-6.669, 9.244, 11.5], [-9.606, 9.24, 11.541], [0.225, 4.428, 12.201], [-8.514, 4.401, 12.377], [-3.519, 4.64, 12.382], [-1.802, 2.767, 12.387], [-1.089, 7.366, 12.899], [-11.056, 6.63, 13.052], [-6.092, 6.257, 13.107], [-8.174, 8.867, 13.475], [1.968, 5.438, 15.332], [-2.711, 4.207, 15.506], [-4.059, 8.774, 15.666], [-8.772, 7.193, 16.118], [-5.82, 5.749, 16.643], [-6.902, 10.127, 16.871], [0.182, 2.744, 16.701], [-0.903, 7.171, 16.498], [-5.351, 3.601, 18.093], [-6.284, 7.877, 18.314], [-11.372, 6.515, 18.421], [-0.344, 5.005, 18.08], [-8.312, 5.026, 19.157], [-9.378, 9.362, 19.136], [-2.409, 2.152, 18.944], [-3.312, 6.419, 18.972], [-5.361, 3.588, 21.81], [-6.353, 7.838, 21.865], [-11.333, 6.482, 21.849], [-0.36, 4.996, 21.768], [-8.318, 5.027, 22.715], [-9.357, 9.29, 22.654], [-2.359, 2.178, 22.55], [-3.353, 6.418, 22.615], [-3.851, 8.526, 24.203], [-8.837, 7.18, 24.264], [2.14, 5.77, 24.115], [-2.842, 4.264, 24.117]]}}, {"contact_face": "(001)", "contact_strains_percent": [5.3, -5.9], "area_angstrom2": 90.9, "formula": "As60Ba23Ga58Ge17", "electron_barrier_eV": 0.48, "hole_barrier_eV": 0.75, "interface_energy_J_per_m2": -0.36, "rough_electron_barriers_at_the_semiconductors_upper_and_lower_faces_from_the_field_in_its_middle_eV": [0.68, 0.28], "k_mesh": [4, 4, 1], "largest_force_eV_per_angstrom": 0.088, "relaxation_settled": true, "thickest_mixed_layer_angstrom": 2.5, "contact_atoms": 40, "contact_atoms_over_3.6_angstrom_from_the_semiconductors": 21, "structure_from_the_learned_potential": {"lattice_angstrom": [[8.019, 5.671, 0.0], [-8.019, 5.671, 0.0], [-1.16, 0.536, 44.283]], "species": ["Ba", "Ge", "Ge", "Ba", "Ba", "Ge", "As", "As", "Ba", "Ba", "Ba", "Ga", "As", "As", "Ba", "Ga", "Ga", "As", "As", "Ga", "Ga", "Ga", "Ga", "As", "As", "Ga", "As", "As", "As", "As", "Ga", "Ga", "Ga", "Ga", "Ga", "Ga", "Ga", "As", "As", "As", "As", "Ga", "As", "Ga", "As", "Ga", "As", "Ga", "As", "Ga", "As", "Ga", "As", "Ga", "As", "Ga", "As", "Ga", "As", "Ga", "As", "Ga", "As", "Ga", "As", "Ga", "As", "Ga", "As", "Ga", "As", "Ga", "As", "Ga", "As", "Ga", "As", "Ga", "As", "Ga", "As", "Ga", "As", "Ga", "As", "Ga", "As", "Ga", "As", "Ga", "As", "Ga", "As", "Ga", "As", "Ga", "As", "As", "As", "As", "As", "Ga", "Ga", "Ga", "Ga", "Ga", "Ga", "As", "Ga", "Ga", "As", "As", "As", "As", "Ga", "As", "Ga", "As", "Ga", "Ga", "As", "Ga", "Ga", "Ba", "As", "As", "Ga", "Ba", "Ba", "Ba", "As", "As", "Ge", "Ba", "Ba", "Ge", "Ba", "Ge", "Ge", "Ge", "Ge", "Ge", "Ge", "Ba", "Ba", "Ba", "Ge", "Ge", "Ge", "Ba", "Ba", "Ba", "Ge", "Ge", "Ge", "Ba", "Ba", "Ba"], "cartesian_positions_angstrom": [[0.01, 6.959, -17.783], [-2.635, 4.492, -17.745], [2.642, 4.468, -17.709], [-5.286, 6.788, -17.445], [5.308, 6.797, -17.442], [0.007, 10.248, -17.076], [2.386, 6.152, -15.782], [-2.364, 6.149, -15.792], [0.004, 3.658, -15.382], [4.887, 3.806, -15.124], [-4.864, 3.805, -15.128], [0.011, 11.35, -14.637], [-5.846, 7.186, -14.185], [5.862, 7.185, -14.182], [0.008, 6.944, -13.654], [3.52, 6.464, -13.534], [-3.504, 6.468, -13.537], [0.004, 9.86, -12.397], [0.008, 4.221, -12.107], [1.951, 2.779, -12.031], [-1.935, 2.779, -12.03], [-2.349, 8.454, -12.045], [2.355, 8.466, -12.043], [3.822, 4.415, -12.011], [-3.804, 4.416, -12.013], [0.006, 11.25, -10.188], [-6.02, 7.029, -10.053], [6.033, 7.029, -10.051], [2.002, 7.142, -10.009], [-1.992, 7.141, -10.005], [0.005, 5.635, -10.064], [3.988, 5.699, -9.929], [-3.977, 5.697, -9.931], [-1.975, 2.805, -8.032], [1.98, 2.804, -8.033], [-1.98, 8.538, -7.98], [1.985, 8.537, -7.981], [0.002, 9.952, -8.08], [0.003, 4.259, -8.04], [-3.99, 4.221, -8.006], [3.994, 4.222, -8.005], [-4.01, 5.671, -6.015], [2.005, 7.088, -6.015], [0.0, 0.0, -6.015], [-2.005, 7.088, -6.015], [0.0, 5.671, -6.015], [-2.005, 1.418, -6.015], [4.01, 5.671, -6.015], [2.005, 1.418, -6.015], [-2.005, 8.506, -4.01], [-4.01, 4.253, -4.01], [2.005, 2.835, -4.01], [0.0, 9.924, -4.01], [2.005, 8.506, -4.01], [0.0, 4.253, -4.01], [-2.005, 2.835, -4.01], [4.01, 4.253, -4.01], [-8.019, 5.671, -2.005], [-2.005, 7.088, -2.005], [4.01, 5.671, -2.005], [2.005, 1.418, -2.005], [-4.01, 5.671, -2.005], [2.005, 7.088, -2.005], [0.0, 5.671, -2.005], [6.015, 7.088, -2.005], [2.005, 2.835, 0.0], [0.0, 9.924, 0.0], [-2.005, 2.835, 0.0], [4.01, 4.253, 0.0], [-2.005, 8.506, 0.0], [-4.01, 4.253, 0.0], [2.005, 8.506, 0.0], [0.0, 4.253, 0.0], [4.01, 5.671, 2.005], [-6.015, 7.088, 2.005], [0.0, 5.671, 2.005], [-2.005, 1.418, 2.005], [0.0, 0.0, 2.005], [-2.005, 7.088, 2.005], [-4.01, 5.671, 2.005], [2.005, 7.088, 2.005], [-2.005, 2.835, 4.01], [4.01, 4.253, 4.01], [2.005, 8.506, 4.01], [0.0, 4.253, 4.01], [2.005, 2.835, 4.01], [0.0, 9.924, 4.01], [-2.005, 8.506, 4.01], [-4.01, 4.253, 4.01], [0.0, 5.671, 6.015], [-2.005, 1.418, 6.015], [-4.01, 5.671, 6.015], [2.005, 7.088, 6.015], [4.01, 5.671, 6.015], [-6.015, 7.088, 6.015], [0.0, 0.0, 6.015], [-2.005, 7.088, 6.015], [0.015, 4.225, 7.986], [-0.003, 9.891, 8.002], [3.996, 4.26, 8.041], [-4.005, 4.295, 8.062], [-2.032, 2.868, 7.978], [2.04, 8.528, 7.99], [-2.034, 8.489, 8.043], [2.031, 2.789, 8.062], [-0.0, 5.744, 9.879], [-0.017, 11.355, 9.949], [6.009, 7.096, 9.946], [4.001, 5.63, 10.083], [-3.995, 5.58, 10.188], [-2.023, 7.089, 10.085], [-6.001, 7.039, 10.104], [2.004, 7.152, 10.018], [0.086, 4.38, 11.878], [-1.78, 2.727, 11.988], [-0.147, 10.202, 12.095], [2.011, 2.856, 12.074], [4.001, 4.236, 12.153], [-2.001, 8.552, 12.087], [1.747, 8.658, 12.02], [-3.95, 4.143, 12.308], [0.552, 6.521, 13.218], [-0.599, 0.927, 13.581], [3.878, 6.906, 13.738], [-1.697, 7.201, 14.198], [1.491, 1.992, 14.34], [0.38, 8.364, 15.142], [-0.94, 4.124, 14.996], [-5.143, 4.998, 15.307], [4.034, 3.501, 15.714], [6.248, 6.01, 15.664], [1.635, 6.232, 16.039], [-0.103, 10.214, 16.82], [-1.111, 6.996, 17.88], [0.371, 1.839, 17.65], [-4.612, 6.689, 18.239], [4.222, 6.901, 18.08], [-3.36, 4.48, 18.214], [1.519, 4.862, 18.249], [-1.481, 9.956, 18.927], [6.832, 6.264, 20.442], [-3.314, 6.092, 20.253], [1.612, 6.433, 20.288], [-0.932, 3.961, 20.437], [3.87, 3.707, 20.314], [1.687, 9.886, 19.856], [-1.189, 10.643, 22.679], [-3.91, 4.896, 22.474], [1.545, 4.928, 22.485], [-0.984, 7.415, 22.188], [4.183, 7.222, 22.383], [1.481, 1.438, 22.416], [6.882, 6.594, 24.771], [-3.818, 6.589, 24.437], [1.559, 6.554, 24.507], [-1.167, 4.261, 24.542], [4.222, 4.27, 24.707], [1.51, 9.927, 24.67]]}, "structure_relaxed_in_r2scan": {"lattice_angstrom": [[8.019, 5.671, 0.0], [-8.019, 5.671, 0.0], [-1.128, 0.242, 44.692]], "species": ["Ba", "Ge", "Ge", "Ba", "Ba", "Ge", "As", "As", "Ba", "Ba", "Ba", "Ga", "As", "As", "Ba", "Ga", "Ga", "As", "As", "Ga", "Ga", "Ga", "Ga", "As", "As", "Ga", "As", "As", "As", "As", "Ga", "Ga", "Ga", "Ga", "Ga", "Ga", "Ga", "As", "As", "As", "As", "Ga", "As", "Ga", "As", "Ga", "As", "Ga", "As", "Ga", "As", "Ga", "As", "Ga", "As", "Ga", "As", "Ga", "As", "Ga", "As", "Ga", "As", "Ga", "As", "Ga", "As", "Ga", "As", "Ga", "As", "Ga", "As", "Ga", "As", "Ga", "As", "Ga", "As", "Ga", "As", "Ga", "As", "Ga", "As", "Ga", "As", "Ga", "As", "Ga", "As", "Ga", "As", "Ga", "As", "Ga", "As", "As", "As", "As", "As", "Ga", "Ga", "Ga", "Ga", "Ga", "Ga", "As", "Ga", "Ga", "As", "As", "As", "As", "Ga", "As", "Ga", "As", "Ga", "Ga", "As", "Ga", "Ga", "Ba", "As", "As", "Ga", "Ba", "Ba", "Ba", "As", "As", "Ge", "Ba", "Ba", "Ge", "Ba", "Ge", "Ge", "Ge", "Ge", "Ge", "Ge", "Ba", "Ba", "Ba", "Ge", "Ge", "Ge", "Ba", "Ba", "Ba", "Ge", "Ge", "Ge", "Ba", "Ba", "Ba"], "cartesian_positions_angstrom": [[-0.002, 7.202, -17.834], [-2.64, 4.654, -17.847], [2.621, 4.64, -17.815], [-5.253, 6.948, -17.586], [5.255, 6.947, -17.572], [-0.002, 10.663, -17.602], [2.317, 6.226, -15.822], [-2.322, 6.217, -15.827], [0.0, 3.624, -15.48], [4.855, 3.902, -15.17], [-4.854, 3.903, -15.172], [0.001, 11.08, -15.012], [-5.768, 7.251, -14.256], [5.766, 7.253, -14.252], [-0.003, 6.98, -13.697], [3.479, 6.576, -13.529], [-3.481, 6.576, -13.531], [-0.001, 9.896, -12.259], [-0.0, 4.244, -12.128], [1.955, 2.8, -12.098], [-1.956, 2.801, -12.096], [-2.252, 8.557, -11.958], [2.249, 8.558, -11.959], [3.823, 4.449, -12.038], [-3.825, 4.45, -12.038], [0.001, 11.231, -10.139], [-6.034, 7.055, -10.073], [6.034, 7.054, -10.073], [2.005, 7.124, -9.977], [-2.007, 7.124, -9.976], [-0.0, 5.638, -10.076], [3.998, 5.704, -9.946], [-3.999, 5.703, -9.946], [-1.983, 2.806, -8.051], [1.983, 2.807, -8.051], [-1.982, 8.534, -7.981], [1.981, 8.534, -7.981], [-0.0, 9.955, -8.03], [-0.0, 4.262, -8.039], [-4.0, 4.228, -8.005], [3.999, 4.228, -8.005], [-4.01, 5.671, -6.015], [2.005, 7.088, -6.015], [0.0, 0.0, -6.015], [-2.005, 7.088, -6.015], [0.0, 5.671, -6.015], [-2.005, 1.418, -6.015], [4.01, 5.671, -6.015], [2.005, 1.418, -6.015], [-2.005, 8.506, -4.01], [-4.01, 4.253, -4.01], [2.005, 2.835, -4.01], [0.0, 9.924, -4.01], [2.005, 8.506, -4.01], [0.0, 4.253, -4.01], [-2.005, 2.835, -4.01], [4.01, 4.253, -4.01], [-8.019, 5.671, -2.005], [-2.005, 7.088, -2.005], [4.01, 5.671, -2.005], [2.005, 1.418, -2.005], [-4.01, 5.671, -2.005], [2.005, 7.088, -2.005], [0.0, 5.671, -2.005], [6.015, 7.088, -2.005], [2.005, 2.835, 0.0], [0.0, 9.924, 0.0], [-2.005, 2.835, 0.0], [4.01, 4.253, 0.0], [-2.005, 8.506, 0.0], [-4.01, 4.253, 0.0], [2.005, 8.506, 0.0], [0.0, 4.253, 0.0], [4.01, 5.671, 2.005], [-6.015, 7.088, 2.005], [0.0, 5.671, 2.005], [-2.005, 1.418, 2.005], [0.0, 0.0, 2.005], [-2.005, 7.088, 2.005], [-4.01, 5.671, 2.005], [2.005, 7.088, 2.005], [-2.005, 2.835, 4.01], [4.01, 4.253, 4.01], [2.005, 8.506, 4.01], [0.0, 4.253, 4.01], [2.005, 2.835, 4.01], [0.0, 9.924, 4.01], [-2.005, 8.506, 4.01], [-4.01, 4.253, 4.01], [0.0, 5.671, 6.015], [-2.005, 1.418, 6.015], [-4.01, 5.671, 6.015], [2.005, 7.088, 6.015], [4.01, 5.671, 6.015], [-6.015, 7.088, 6.015], [0.0, 0.0, 6.015], [-2.005, 7.088, 6.015], [0.006, 4.219, 7.984], [-0.009, 9.902, 8.002], [4.001, 4.257, 8.032], [-4.004, 4.315, 8.069], [-2.039, 2.866, 7.985], [2.04, 8.557, 7.95], [-2.035, 8.485, 8.055], [2.031, 2.793, 8.077], [-0.009, 5.733, 9.891], [-0.019, 11.363, 9.966], [6.009, 7.104, 9.942], [4.016, 5.637, 10.072], [-4.004, 5.594, 10.225], [-2.027, 7.111, 10.115], [-6.005, 7.065, 10.132], [2.017, 7.123, 9.89], [0.067, 4.432, 11.943], [-1.818, 2.715, 12.018], [-0.11, 10.209, 12.108], [1.992, 2.905, 12.121], [3.993, 4.287, 12.161], [-2.002, 8.608, 12.137], [1.78, 8.622, 11.832], [-3.996, 4.097, 12.315], [0.356, 6.805, 13.005], [-0.619, 0.932, 13.6], [3.73, 6.886, 13.911], [-1.762, 7.206, 14.247], [1.494, 1.968, 14.361], [0.491, 8.15, 15.32], [-0.845, 4.194, 15.046], [-5.164, 4.976, 15.382], [4.059, 3.445, 15.873], [6.213, 5.944, 15.656], [1.656, 6.057, 16.39], [-0.18, 10.094, 16.842], [-1.121, 6.89, 18.07], [0.354, 1.759, 17.671], [-4.621, 6.601, 18.388], [4.254, 6.818, 18.204], [-3.403, 4.36, 18.446], [1.537, 4.722, 18.575], [-1.448, 9.894, 18.992], [6.788, 6.188, 20.525], [-3.289, 6.025, 20.414], [1.656, 6.338, 20.555], [-0.944, 3.847, 20.656], [3.965, 3.638, 20.506], [1.665, 9.796, 20.053], [-1.16, 10.564, 22.698], [-3.883, 4.867, 22.698], [1.577, 4.868, 22.715], [-1.026, 7.267, 22.435], [4.212, 7.211, 22.565], [1.508, 1.41, 22.552], [6.902, 6.519, 24.725], [-3.828, 6.499, 24.737], [1.573, 6.452, 24.78], [-1.149, 4.169, 24.803], [4.275, 4.2, 24.872], [1.501, 9.857, 24.823]]}}], "notes_on_the_results": {"notes": ["in cell 1 the two interfaces together are rich in the semiconductor's anions, as the search could choose among a face's endings and add atoms; a real contact with fewer to draw on could have another barrier", "in 2 of its 3 cells the two crystals have mixed, so the interface isn't abrupt: the barrier there is that of the mixed layer found, and not of the contact's own crystal and face, and the interface energy includes the heat of that reaction, as far as this thin cell and short search let it go", "the search could add or remove atoms at the chemical potentials given, as if from a reservoir, and the interface energy includes what that gained; had the two crystals been their only source, with pure elements left over, the same cells would give 0.20 J/m², or less if those elements reacted in turn", "the calculated gap is 0.2 to 0.4 eV narrower than the measured one"]}, "run_times": ["structure search with the learned potential PET-MAD, 3 runs (70 to 158 atoms): 232 to 703 s each on 16 vCPUs (AMD EPYC, Intel Xeon).", "r²SCAN relaxation in our DFT code, 3 runs (70 to 158 atoms): 82 to 1,334 s each on 16 vCPUs (AMD EPYC, Intel Xeon).", "r²SCAN single point in our DFT code (70 atoms): 345 s on 16 vCPUs (AMD EPYC).", "r²SCAN single point in our DFT code, 2 runs (141 to 158 atoms): 142 to 212 s each on 60 vCPUs (AMD EPYC, Intel Xeon)."]}